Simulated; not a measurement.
{"formula": "AgMnSeF2", "space_group": "P4/mmm", "property": "magnetic ground state among collinear orders", "method": {"name": "r²SCAN", "program": "dft", "known_error": "On oxides and halides that come out as metals without a U in our tests, it told rightly whether a magnet has a net moment or is an antiferromagnet in 25 of 44, and gave moments to 32 of 38 that have no magnetic order. Its competing phases and elements may have used one too. Put on one zero, their energies agreed within 0.13 meV per atom in nine of ten, but about one magnetic run in fifty ended in another state."}, "notes": ["The moments are spins alone, and a site's is that within a sphere whose radius is about 0.4 of its atom's shortest bond.", "The polarisation is averaged over about 0.1 eV.", "Moments that are too large can reverse the polarisation's sign, as they do in iron.", "In our tests r²SCAN made most magnetic metals' net moments too large, a few by over half. A weak moment can be several times too large, and even a large one may not be real.", "Without a U, r²SCAN can turn an insulating oxide or halide with moments into a metal."], "caution": "Some of these results are doubtful; see the notes after them.", "values": {"magnetic_order": "ferromagnetic", "kind_of_order_is_decided_in_this_method": true, "net_moment_μB_per_formula_unit": 4.35, "magnetisation_T": 0.62, "site_moments_μB": {"Mn": 3.69, "Se": -0.06, "F": 0.06}, "spin_polarisation_at_fermi_level_percent": 55, "list_of_orders": [{"order": "parallel spins", "energy_meV_per_magnetic_atom": 0}, {"order": "spins opposed in none of the Mn–Mn pairs at 3.87 Å and half at 5.51 Å", "energy_meV_per_magnetic_atom": 11.9}, {"order": "spins opposed in none of the Mn–Mn pairs at 3.87 Å and all at 5.51 Å", "energy_meV_per_magnetic_atom": 18.2}, {"order": "spins opposed in half of the Mn–Mn pairs at 3.87 Å and all at 5.51 Å", "energy_meV_per_magnetic_atom": 85}, {"order": "spins opposed in all of the Mn–Mn pairs at 3.87 Å and all at 5.51 Å", "energy_meV_per_magnetic_atom": 219}]}, "structure": {"cell": {"a": 3.875, "c": 5.474}, "sites": [["Ag", "1a", 0, 0, 0], ["Mn", "1d", 0.5, 0.5, 0.5], ["Se", "1c", 0.5, 0.5, 0], ["F", "2e", 0, 0.5, 0.5]], "relaxed_in": "r²SCAN", "starting_structure": "a calculated one from the Alexandria database"}, "ground_state": {"method": "r²SCAN", "program": "dft", "energy_above_hull_meV_per_atom": 95}, "notes_on_the_results": {"notes": ["By their coarse meshes of k-points, the list's energies can be several meV off.", "The pairs that Se or F bridges at over 140° are Mn–F–Mn at 3.88 Å (180°); and Mn–Se–Mn at 5.47 Å (180°).", "This is the lowest state found from 11 collinear starts. The list's distances and energies, per Mn, are from rougher runs with fewer k-points, on the structure relaxed from parallel spins. With the two compared states relaxed and with the full k-points, the best other state of short period lies 19.7 meV per Mn higher. An order that turns over less often, as with two layers up and two down, lies closer to parallel spins, at +17.5 meV per Mn with the full k-points, but isn't counted as the best other state. The list leaves out further states, from +89 up."]}}